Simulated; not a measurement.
{"material": "amorphous SiO₂/largely crystalline HfO₂ with an oxide layer of Ba, at 3.6×10¹⁴ cations/cm²", "family": "thinner and thicker dipole layers between amorphous silica and largely crystalline hafnia", "design": {"dopant": "Ba", "codopant": null, "share": 50, "cations": 4}, "added_cations_1e14_per_cm2": {"Ba": 3.63}, "method": "Learned potentials made this structure. NEP89 quenched the two films, and PET-MAD relaxed them, and then, with every mass set to 25 u, melted the middle of the stack at 5000 K, held it at 3200 K for 4.5 ps, cooled it to 1400 K in 9 ps and then to 100 K, and relaxed it. r²SCAN at 500 eV (PAW, Γ point, dipole correction) then relaxed it for up to 12 steps, towards 0.12 eV/Å. Atoms tagged 0 stayed where the potentials put them, and those tagged 2 moved as one body. The undoped stacks' and crystalline oxides' values were calculated beforehand in the DFT code, with the same PAW files. A threshold shift is the vacuum step of a blank, which is the same stack with a layer of HfO₂, less this stack's. The blank's layer has as many cations as this one. What HSE06 adds to the blank is taken from a blank with eight. No cell was tested for whether bonds still join the silica to the hafnia.", "check_against_measurements": "At this dose the method failed its check. With La, Al and Y, mean shifts from the blank were 0.165 V off, where predicting no shift gives 0.166, though the three came out in the measured order. From the stack with no layer, which wasn't the check's zero, they were 0.05 V off. The measured values were interpolated or scaled from other doses, and the other elements and quantities are unchecked at this one. No measured shift was compared for Ba.", "limits": "There is no silicon channel, gate metal or fixed charge, and the layer was put at the interface by hand. The potentials have no explicit long-range electrostatics. PET-MAD's energies favour large dipoles more than r²SCAN's do, so it probably exaggerates differences between layers. The slab's free faces can set its gap. The melt's height is fixed by an assumed volume for each oxide, which the added thickness mostly repeats.", "note": "This is one small glass. Its step scatters from glass to glass by 0.6 to 1.2 V, depending on the layer, so only the mean of many is a prediction. A state's shares are as the DFT code divides it among the atoms, and another division would give other shares.", "zero_of_the_shifts": "The blank only adds HfO₂ to HfO₂, which should shift nothing, yet its vacuum step lies 0.21 ± 0.05 V from that of the stack with no layer, for an unknown cause. So the zero of these shifts is unsure by about that much, and those from the blank were mostly more negative than the measured ones.", "threshold_shift_of_all_cells_V": {"mean": -0.871, "standard_error": 0.087, "cells": 127, "mean_from_the_stack_with_no_layer": -0.658}, "r2SCAN": {"vacuum_step_hafnia_less_silica_eV": 0.019, "slab_gap_eV": 3.212, "highest_filled_state_shares": {"O": 0.93, "Si": 0.0, "Hf": 0.06, "Ba": 0.01}, "lowest_empty_state_shares": {"O": 0.65, "Si": 0.32, "Hf": 0.0, "Ba": 0.02}, "threshold_shift_V": -1.466, "largest_force_left_eV_per_angstrom": 0.282, "dopants": {"Ba": {"effective_coordination_number": 4.48, "oxygen_bond_angstrom": 2.609, "share_of_its_oxygens_on_Si": 0.5, "share_of_its_oxygens_on_Hf": 0.64}}, "Si_O_Si_bridges": 43, "oxygens_on_one_Si": 9, "O_O_bonds": 0}, "structure_from_the_learned_potentials": {"cell_angstrom": [10.5, 10.5, 28.0], "elements": "O Si O O O O Si O O O Si O O Si O O Si Si Si O O Si O O O Si Si O Si O O O Si O O Si Si O O Si O Si O Si O O O O Si Si O O Si O O Si O O Si O O O O O O O Si O O O Si O O O Hf O O O O O Hf O O Hf O O Hf O O O Hf O O O Hf O O O Hf O Hf O O O O O O O O O O O Hf O O Hf Hf Hf O O Hf O O Hf Hf Hf Hf Hf Hf Hf O O O Hf Hf Hf O O O O O O Hf O O Ba O O O Ba Ba Ba", "tags": "01001000101100110111010010110011010010011000100000010010000101110110111111221222111211221221211221211122211212222211212222212122211111112111121211111111", "positions_angstrom": [[7.891, 5.193, 6.309], [9.331, 1.813, 10.374], [6.822, 0.282, 8.039], [1.609, 0.13, 7.99], [1.935, 1.511, 10.237], [0.536, 1.276, 5.868], [8.693, 3.921, 6.973], [8.406, 7.182, 8.01], [3.204, 9.392, 11.984], [0.491, 7.145, 7.903], [8.854, 4.658, 10.073], [7.808, 1.797, 9.852], [2.058, 3.404, 5.359], [9.74, 7.282, 8.949], [9.749, 6.045, 10.082], [7.068, 8.936, 9.901], [4.563, 2.6, 8.248], [1.952, 9.439, 13.09], [0.198, 4.835, 15.325], [7.411, 4.965, 10.658], [5.439, 8.671, 7.742], [9.811, 9.405, 11.346], [3.94, 5.146, 5.22], [1.858, 6.798, 5.63], [0.592, 3.36, 14.701], [4.308, 0.776, 5.919], [6.024, 5.71, 11.088], [0.628, 9.023, 12.174], [6.03, 9.64, 8.893], [7.02, 7.79, 5.836], [5.87, 9.705, 12.176], [4.198, 1.285, 11.745], [7.302, 1.797, 8.305], [9.616, 0.539, 11.328], [4.41, 7.724, 5.475], [0.564, 7.515, 6.306], [6.948, 8.665, 11.491], [9.622, 7.086, 5.678], [4.414, 2.258, 5.17], [3.15, 2.347, 11.025], [9.585, 3.39, 10.871], [1.221, 1.483, 8.792], [6.127, 2.892, 8.346], [3.434, 6.524, 5.956], [5.175, 4.922, 12.119], [3.928, 3.719, 7.293], [5.436, 10.142, 5.562], [4.317, 1.161, 7.511], [8.194, 6.815, 6.43], [3.628, 3.622, 5.704], [8.135, 2.38, 7.021], [2.26, 8.193, 14.094], [0.884, 2.815, 6.288], [3.536, 6.479, 7.566], [10.134, 1.512, 9.016], [1.424, 10.497, 6.368], [8.848, 4.271, 8.534], [2.868, 0.084, 5.631], [5.616, 8.594, 6.126], [10.262, 5.756, 14.08], [0.703, 9.109, 6.049], [6.475, 7.156, 11.753], [2.607, 3.402, 12.039], [4.772, 10.058, 9.842], [10.112, 3.799, 6.2], [3.968, 2.886, 9.704], [3.742, 6.203, 9.114], [1.507, 2.741, 7.805], [5.244, 6.045, 9.627], [9.868, 8.639, 9.873], [4.461, 10.229, 11.442], [2.548, 6.276, 10.057], [1.85, 0.34, 13.86], [5.037, 1.279, 17.657], [10.109, 0.582, 21.3], [8.361, 9.966, 21.013], [8.492, 0.961, 16.824], [6.609, 9.644, 22.825], [8.36, 7.242, 20.821], [8.357, 1.992, 20.814], [1.811, 1.874, 15.267], [9.834, 8.72, 19.028], [1.1, 0.657, 16.833], [4.858, 8.496, 22.402], [10.142, 5.966, 19.148], [9.876, 3.182, 18.617], [1.358, 8.498, 22.406], [1.357, 4.719, 21.016], [3.694, 2.377, 15.089], [4.858, 9.967, 21.011], [8.358, 3.243, 22.4], [8.162, 8.636, 17.092], [8.359, 4.717, 21.014], [6.402, 6.243, 15.745], [7.792, 8.601, 18.972], [3.11, 1.951, 22.769], [3.113, 7.202, 22.778], [3.082, 3.291, 19.046], [6.608, 5.831, 21.305], [2.955, 0.626, 19.207], [2.543, 8.111, 16.089], [1.742, 3.08, 17.038], [4.856, 4.718, 21.014], [6.605, 7.203, 22.773], [6.607, 1.951, 22.768], [2.672, 8.597, 18.25], [3.74, 6.589, 16.535], [4.854, 7.243, 20.818], [3.929, 9.614, 16.214], [4.856, 1.992, 20.814], [10.105, 1.95, 22.772], [1.358, 9.968, 21.013], [3.108, 0.582, 21.299], [1.355, 7.245, 20.823], [2.519, 6.022, 19.049], [8.397, 1.676, 18.618], [8.36, 8.495, 22.404], [2.769, 4.796, 17.584], [3.107, 9.644, 22.826], [1.355, 1.995, 20.816], [4.857, 3.243, 22.4], [10.11, 9.642, 22.829], [10.106, 7.2, 22.782], [0.936, 7.597, 18.782], [10.108, 5.833, 21.308], [1.356, 1.89, 18.609], [1.356, 3.245, 22.402], [6.61, 0.58, 21.298], [3.107, 5.833, 21.306], [9.834, 9.907, 16.681], [5.678, 8.42, 18.27], [1.557, 5.478, 16.021], [7.016, 0.15, 19.204], [8.783, 4.797, 18.27], [5.016, 2.846, 18.792], [4.231, 9.859, 18.18], [6.607, 4.391, 22.827], [7.178, 6.199, 18.807], [9.621, 9.633, 14.875], [10.164, 0.764, 19.198], [0.651, 8.082, 16.77], [10.108, 4.39, 22.83], [5.64, 6.496, 17.432], [3.106, 4.391, 22.829], [7.118, 3.317, 18.582], [1.227, 5.438, 12.072], [9.437, 4.935, 16.419], [4.832, 4.534, 17.604], [8.447, 8.831, 12.092], [5.688, 0.758, 15.247], [8.49, 7.392, 14.697], [4.439, 4.757, 14.41]]}, "structure_after_r2SCAN": {"cell_angstrom": [10.5, 10.5, 28.0], "elements": "O Si O O O O Si O O O Si O O Si O O Si Si Si O O Si O O O Si Si O Si O O O Si O O Si Si O O Si O Si O Si O O O O Si Si O O Si O O Si O O Si O O O O O O O Si O O O Si O O O Hf O O O O O Hf O O Hf O O Hf O O O Hf O O O Hf O O O Hf O Hf O O O O O O O O O O O Hf O O Hf Hf Hf O O Hf O O Hf Hf Hf Hf Hf Hf Hf O O O Hf Hf Hf O O O O O O Hf O O Ba O O O Ba Ba Ba", "tags": "01001000101100110111010010110011010010011000100000010010000101110110111111221222111211221221211221211122211212222211212222212122211111112111121211111111", "positions_angstrom": [[7.891, 5.193, 6.309], [9.339, 1.802, 10.375], [6.822, 0.282, 8.039], [1.609, 0.13, 7.99], [1.904, 1.496, 10.243], [0.536, 1.276, 5.868], [8.693, 3.921, 6.973], [8.406, 7.182, 8.01], [3.276, 9.147, 11.876], [0.491, 7.145, 7.903], [8.896, 4.659, 10.078], [7.814, 1.785, 9.847], [2.058, 3.404, 5.359], [9.74, 7.282, 8.949], [9.797, 6.048, 10.075], [7.023, 8.886, 9.891], [4.563, 2.6, 8.248], [1.99, 9.05, 12.94], [-0.249, 3.995, 14.874], [7.458, 5.008, 10.647], [5.439, 8.671, 7.742], [9.793, 9.38, 11.297], [3.94, 5.146, 5.22], [1.858, 6.798, 5.63], [-0.087, 2.45, 14.331], [4.308, 0.776, 5.919], [6.04, 5.713, 11.03], [0.658, 8.898, 11.985], [6.03, 9.64, 8.893], [7.02, 7.79, 5.836], [5.853, 9.69, 12.139], [4.077, 1.174, 11.795], [7.302, 1.797, 8.305], [9.641, 0.518, 11.316], [4.41, 7.724, 5.475], [0.564, 7.515, 6.306], [6.942, 8.638, 11.486], [9.622, 7.086, 5.678], [4.414, 2.258, 5.17], [3.119, 2.302, 11.021], [9.601, 3.373, 10.847], [1.221, 1.483, 8.792], [6.127, 2.892, 8.346], [3.434, 6.524, 5.956], [5.142, 4.84, 11.94], [3.928, 3.719, 7.293], [5.436, 10.142, 5.562], [4.317, 1.161, 7.511], [8.194, 6.815, 6.43], [3.628, 3.622, 5.704], [8.135, 2.38, 7.021], [2.146, 7.679, 13.794], [0.884, 2.815, 6.288], [3.536, 6.479, 7.566], [10.132, 1.511, 9.001], [1.424, 10.497, 6.368], [8.848, 4.271, 8.534], [2.868, 0.084, 5.631], [5.616, 8.594, 6.126], [9.804, 4.95, 13.647], [0.703, 9.109, 6.049], [6.458, 7.134, 11.78], [2.618, 3.392, 12.02], [4.762, 10.099, 9.801], [10.112, 3.799, 6.2], [3.978, 2.799, 9.717], [3.774, 6.275, 9.121], [1.507, 2.741, 7.805], [5.298, 6.13, 9.569], [9.813, 8.671, 9.799], [4.434, 10.146, 11.393], [2.593, 6.283, 10.083], [2.022, -0.122, 13.819], [4.718, 0.469, 17.394], [9.73, -0.394, 20.968], [7.982, 8.99, 20.681], [8.226, 0.063, 16.514], [6.23, 8.668, 22.492], [7.981, 6.267, 20.489], [7.978, 1.017, 20.481], [1.274, 1.271, 15.153], [9.53, 7.754, 18.724], [0.81, -0.171, 16.58], [4.479, 7.521, 22.07], [9.763, 5.042, 18.827], [9.399, 2.261, 18.385], [0.979, 7.522, 22.073], [0.978, 3.744, 20.683], [3.06, 2.104, 15.294], [4.479, 8.991, 20.678], [7.979, 2.268, 22.067], [7.9, 7.738, 16.784], [7.98, 3.742, 20.681], [6.111, 5.383, 15.512], [7.487, 7.61, 18.662], [2.73, 0.975, 22.437], [2.734, 6.227, 22.446], [2.673, 2.327, 18.559], [6.229, 4.856, 20.972], [2.604, -0.303, 18.904], [2.336, 7.389, 15.876], [0.914, 2.376, 16.851], [4.477, 3.743, 20.682], [6.226, 6.228, 22.44], [6.228, 0.976, 22.435], [2.461, 7.706, 17.964], [3.41, 5.76, 16.096], [4.476, 6.268, 20.486], [3.75, 8.839, 16.016], [4.477, 1.017, 20.481], [9.726, 0.974, 22.44], [0.979, 8.992, 20.68], [2.729, -0.394, 20.966], [0.976, 6.27, 20.491], [2.064, 5.042, 18.518], [7.969, 0.762, 18.297], [7.981, 7.52, 22.072], [2.375, 3.806, 17.042], [2.728, 8.668, 22.493], [0.976, 1.019, 20.483], [4.478, 2.268, 22.067], [9.731, 8.667, 22.496], [9.727, 6.225, 22.449], [0.659, 6.644, 18.451], [9.729, 4.858, 20.975], [0.927, 1.004, 18.342], [0.978, 2.27, 22.069], [6.231, -0.395, 20.965], [2.728, 4.858, 20.974], [9.563, 9.016, 16.464], [5.39, 7.487, 18.008], [1.246, 4.51, 15.371], [6.58, -0.808, 18.877], [8.428, 3.903, 17.913], [4.642, 2.03, 18.524], [4.047, 9.042, 17.992], [6.228, 3.416, 22.495], [6.852, 5.305, 18.465], [9.56, 8.728, 14.643], [9.761, -0.178, 18.863], [0.438, 7.176, 16.476], [9.728, 3.415, 22.497], [5.26, 5.616, 17.164], [2.727, 3.416, 22.497], [6.728, 2.426, 18.252], [1.273, 5.58, 12.215], [9.094, 4.159, 16.062], [4.47, 3.719, 17.37], [8.443, 8.814, 12.038], [4.879, 0.262, 14.922], [8.098, 6.615, 14.433], [4.276, 4.128, 14.099]]}, "run_times": ["melt and quench of 2 cells with the learned potential PET-MAD, 64 runs (152 atoms): 2,449 to 5,325 s each on 4 vCPUs (AMD EPYC, Intel Xeon).", "r²SCAN relaxation, 127 runs (152 atoms): 85 to 1,193 s each on 16 vCPUs (AMD EPYC, Intel Xeon).", "HSE06 single point, 4 runs (152 atoms): 328 to 542 s each on 16 vCPUs (AMD EPYC)."]}